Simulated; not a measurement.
{"formula": "KZrS2F", "space_group": "P2_1/m", "property": "band gap", "method": {"name": "HSE06, without phonons or spin–orbit coupling, but for the values that name the coupling", "program": "dft", "known_error": "In our tests on 150 semiconductors to which it gave 1 to 4 eV, HSE06 missed the measured gap by 0.3 eV on average, and was up to about 1 eV too narrow in ionic ones."}, "notes": ["Coordinates of k are in the reciprocal axes of the conventional cell."], "structure": {"cell": {"a": 7.579, "b": 3.743, "c": 8.626, "beta": 108.04}, "sites": [["K", "2e", 0.202, 0.25, 0.3009], ["Zr", "2e", 0.3254, 0.25, 0.8207], ["S", "2e", 0.6575, 0.25, 0.369], ["S", "2e", 0.6829, 0.25, 0.9664], ["F", "2e", 0.0479, 0.25, 0.758]], "relaxed_in": "r²SCAN", "starting_structure": "a calculated one from the Alexandria database"}, "values": {"band_gap_eV": 2.58, "gap_type": "indirect, but nearly direct", "valence_top_at": "Γ", "conduction_bottom_at": "zone-boundary point k = (0.5, 0, 0)", "least_direct_gap_eV": 2.59, "least_direct_gap_at": "Γ", "band_gap_with_spin_orbit_eV": 2.57}, "ground_state": {"method": "r²SCAN", "program": "dft", "energy_above_hull_meV_per_atom": 0, "band_gap_eV": 2.04, "magnetic_order": "none"}, "notes_on_the_results": {"notes": ["The gap with spin–orbit coupling is HSE06's, less the 0.01 eV that the coupling takes from the gap in r²SCAN on this structure."]}, "run_times": {"this_property": ["HSE06 single point with band energies (10 atoms, 48 k-points, bands at 3 k-points): 15 s on 16 vCPUs (Intel Xeon).", "r²SCAN+SOC single point with band energies (10 atoms, 36 k-points, with a search for the band edges over many further k-points): 11 s on 16 vCPUs (AMD EPYC).", "Together these used 6.9 vCPU-minutes.", "Of these, the runs added for a study of the band edges with spin–orbit coupling (methods run: r²SCAN+SOC) used 2.9 vCPU-minutes.", "A calculation may also rest on runs that weren't added for it."]}}